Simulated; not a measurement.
{"formula": "La2BiS", "space_group": "R-3m", "property": "optical response and colour of a metal", "method": {"name": "r²SCAN+rVV10", "program": "dft", "known_error": "In our tests on 21 metals, its reflectance near 633 nm missed the measured one by 4 percentage points in the median, but by 19 to 28 in copper, TiN and AuAl₂, and in an earlier test by 38 in VN."}, "notes": ["The spectrum is that of independent particles, without local fields or spin–orbit coupling. The free electrons' damping isn't calculated, but taken as 0.1 eV. The transitions between bands are smeared by 0.1 eV, and their lifetimes, which would smooth peaks and dips, are left out.", "A reflectance is a flat surface's at normal incidence, and the colour is that of its mirror reflection in daylight. They and ε are means over polarisations. The film is free-standing and has that mean ε, and the sunlight is AM1.5G. The sphere is far smaller than the wavelength, and a value for a range is a mean over photon energy. The dip is the lowest clear local minimum from 390 to 750 nm, and its place is only rough.", "r²SCAN+rVV10 misplaces the f levels of La, so the transitions from or to them are unreliable.", "The lowest plasmon is taken as the first energy at which ε₁ rises through zero with an ε₂ under 2, or under 5 if that zero is sharp. The strongest peak of energy loss can lie far higher. Over 8 eV ε₁ often grazes zero, so the plasmon can be many eV wide, and another zero could have counted. Its energy hasn't been tested against measurement."], "structure": {"cell": {"a": 4.419, "c": 21.647}, "sites": [["La", "6c", 0, 0, 0.2412], ["Bi", "3a", 0, 0, 0], ["S", "3b", 0, 0, 0.5]], "relaxed_in": "r²SCAN+rVV10", "starting_structure": "a calculated one from the Alexandria database"}, "values": {"unscreened_plasma_energy_of_free_electrons_eV": 3.22, "least_unscreened_plasma_energy_over_polarisations_eV": 3.14, "polarisation_of_plasmon_and_onset": "none, as they are those of the mean ε", "lowest_plasmon_eV": 10.84, "interband_onset_eV": null, "reflectance_percent": {"450 nm": 34, "550 nm": 35, "633 nm": 27, "650 nm": 27}, "permittivity_at_633_nm": {"ε1": 6.7, "ε2": 5.5}, "dip_in_reflectance": {"wavelength_nm": 720, "reflectance_percent": 27}, "interband_ε2": {"0.5 eV": 13, "0.75 eV": 14, "1 eV": 8.2, "1.25 eV": 6.4, "1.5 eV": 6.7, "2 eV": 5.3, "3 eV": 9.1, "5 eV": 7.3}, "colour_CIELAB": {"L*": 64, "a*": -7, "b*": -2, "C*": 7}, "sunlight_absorbed_by_an_opaque_piece_percent": 64, "daylight_through_a_10_nm_film_percent": 46, "width_of_hyperbolic_range_eV": 0.0, "absorption_of_a_small_sphere_in_water_um2_per_um3": {"400 to 700 nm": 13, "700 to 1350 nm": 11}, "mean_interband_ε2_from_800_to_2500_nm": 9.7}, "ground_state": {"method": "r²SCAN+rVV10", "program": "dft", "energy_above_hull_meV_per_atom": 68, "magnetic_order": "none"}, "notes_on_the_results": {"notes": ["The free electrons' plasma energy is 3.22 eV (3.3 across c and 3.1 along c). The mean ε₁ first rises through zero at 1.11 eV, but with an ε₂ of 7.4 that is too damped to count as a plasmon. The lowest zero that is sharp, or has little loss, is the plasmon at 10.84 eV.", "Up to 8 eV, the mean ε₂ of the transitions between bands has local peaks of 14 at 0.7 eV, 9.3 at 2.6 eV and 8.8 at 6.2 eV. It is already over 1 at 0.3 eV, the lowest energy that is looked at, so no onset is given. A clear window, in which it stays under 1 just above the plasmon, is looked for only where the plasmon lies under 5 eV.", "At 633 nm, depending on the polarisation, it reflects 25% across c and 31% along c, a contrast of 6 points.", "Between 0.5 and 5 eV, a small sphere of it in water absorbs with its most prominent peak at 1.08 eV, where its cross-section for each volume is 13 μm² per μm³ and ε is −1.1 + 7.3i for the polarisation that absorbs most. By 5 eV that cross-section has risen further, to 43. The sphere's plasmon needs ε₁ near −3.5 and a small ε₂.", "From 3.90 eV to 4.24 eV, ε₁ is negative for one polarisation and positive for another, and that is the widest of several such stretches. But to count as hyperbolic it has to be larger in size than ε₂ in both, and no such range is 0.05 eV wide. Within that stretch it comes nearest at 4.08 eV, where ε is 3.2 + 9.5i across c and −0.79 + 7.8i along c."]}, "run_times": {"this_property": ["r²SCAN+rVV10 single point with independent-particle optics (4 atoms, 500 k-points, 80 bands, k·p interpolation between the k-points): 38 s on 4 vCPUs (AMD EPYC)."]}}